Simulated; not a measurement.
{"material": "amorphous As₄₂Ge₁₈Te₄₀", "nominal_atomic_percent": {"As": 42.0, "Ge": 18.0, "Te": 40.0}, "how_its_cells_were_made": "A learned potential (a NEP) cooled 6 melts of about 100 atoms (starting temperature 1200 K) at 0.7 K/ps, under 0.3 GPa, and another, PET-MAD, annealed them. VASP, in r²SCAN+rVV10 without spin, then relaxed each glass's atoms and volume at 0 K. The melts were cooled under a load, which was chosen to bring six trial glasses near their measured densities. So fast a quench leaves more disorder than a real glass has, and the composition may really crystallise or unmix.", "cell": "Number 6 of 6. One cell's values scatter about the glass's.", "atoms_in_the_cell": {"As": 42, "Ge": 18, "Te": 40}, "structure": {"method": "A learned potential's quench, last relaxed in r²SCAN+rVV10 by our DFT code.", "cubic_cell_side_angstrom": 14.616, "positions_angstrom": {"As": [[11.82, 0.26, 10.72], [7.11, 6.96, 10.02], [7.05, 3.91, 10.21], [2.13, 12.71, 5.58], [12.68, 6.41, 12.72], [8.89, 4.19, 13.61], [3.14, 6.29, 4.57], [10.65, 11.77, 12.51], [0.32, 13.87, 4.35], [9.42, 11.43, 3.43], [7.2, 5.71, 2.47], [1.91, 6.92, 13.65], [12.11, 3.28, 0.93], [13.74, 11.01, 4.36], [14.38, 9.6, 12.41], [1.87, 9.87, 0.66], [12.57, 0.77, 13.08], [1.14, 1.55, 3.96], [14.01, 9.45, 0.25], [4.63, 9.83, 10.37], [3.44, 0.77, 3.58], [2.12, 5.26, 6.63], [6.26, 11.44, 11.41], [5.69, 6.71, 12.09], [7.0, 4.46, 6.11], [4.34, 3.04, 3.85], [4.19, 8.33, 5.54], [5.15, 4.31, 11.87], [12.43, 12.88, 1.55], [10.66, 1.51, 14.46], [1.17, 2.07, 6.37], [13.26, 4.15, 9.8], [1.68, 1.24, 13.68], [2.2, 9.23, 12.88], [14.06, 4.43, 12.14], [7.95, 13.58, 4.61], [6.3, 8.98, 8.79], [2.27, 9.38, 6.64], [14.22, 6.96, 0.05], [10.39, 14.36, 1.65], [8.15, 3.69, 1.34], [10.89, 4.21, 10.48]], "Ge": [[10.16, 1.93, 9.91], [11.1, 5.14, 14.23], [9.42, 3.96, 6.57], [12.59, 7.41, 9.37], [1.36, 5.84, 11.51], [8.08, 7.35, 0.87], [1.21, 9.73, 4.48], [1.74, 12.2, 14.49], [10.34, 3.45, 2.62], [4.42, 3.31, 1.39], [5.3, 13.18, 9.95], [4.01, 0.48, 13.3], [7.86, 11.76, 1.5], [9.08, 11.14, 7.51], [7.83, 6.38, 13.26], [11.11, 10.74, 1.71], [1.1, 7.36, 7.34], [12.41, 13.01, 13.72]], "Te": [[0.07, 12.23, 12.35], [6.79, 2.36, 4.52], [4.8, 7.04, 7.74], [10.61, 5.18, 4.57], [13.24, 7.53, 6.65], [6.25, 13.47, 2.73], [10.01, 5.65, 8.49], [11.03, 12.87, 6.92], [9.15, 7.74, 11.51], [2.02, 3.45, 0.35], [14.03, 0.12, 6.67], [5.82, 3.13, 8.06], [8.52, 10.94, 10.11], [14.45, 4.31, 5.82], [3.09, 11.33, 3.52], [10.13, 1.56, 7.3], [4.98, 5.83, 1.07], [4.1, 0.78, 10.71], [6.8, 12.01, 6.39], [11.73, 9.89, 9.72], [3.5, 11.68, 8.84], [8.02, 9.33, 4.19], [12.92, 10.7, 6.92], [7.8, 1.43, 10.97], [10.63, 7.01, 1.44], [0.78, 7.89, 9.92], [7.11, 14.14, 8.33], [3.93, 14.53, 6.0], [3.16, 4.53, 10.15], [1.14, 7.39, 3.3], [5.93, 1.71, 14.58], [0.94, 14.35, 1.09], [8.74, 13.02, 13.88], [10.97, 1.23, 3.83], [6.61, 9.52, 0.84], [13.85, 1.56, 9.74], [4.22, 12.52, 13.79], [10.89, 9.57, 13.91], [12.45, 9.04, 3.23], [9.53, 8.78, 6.45]]}}, "density": {"method": "The volume that VASP's r²SCAN+rVV10 gave after the learned potential's quench.", "known_error": "It was about 4% under the measured density in 32 chalcogenide glasses and films.", "g_per_cm3": 5.08}, "thermal_conductivity": {"method": "Calculated by the harmonic theory of Allen and Feldman, in r²SCAN+rVV10 without spin, by our plane-wave PAW DFT code. That relaxed the cell's atoms again at its volume, to 0.003 eV/Å, and found its force constants by perturbation theory, at 300 eV and Γ. They were interpolated to 4×4×4 wavevectors, with the long-ranged forces of the Born charges. A mode's diffusivity sums its couplings to the others by the heat flux, and we gave that sum's delta function a Gaussian's standard deviation of 0.37 meV, which is four spacings of the lower half of the modes. The modes have Bose–Einstein statistics, and the structure is frozen at every temperature. Anharmonicity, the long free paths of sound waves, any electrons' heat and a film's interfaces are left out.", "known_error": "It usually reads low, and it failed its check on changes. For about 35 chalcogenide glasses and films at room temperature, it gave a median of about 0.75 of the measured value, and 0.6 to 1.15 for eight in ten. Most bulk selenides read about 0.7, as did Ge₂Sb₂Te₅, the best-measured film, while one laboratory's films and two Te-rich glasses mostly read high. It followed the changes among bulk Ge–Ga–Se glasses, but among like tellurides it did worse than assuming none. Other temperatures are unchecked, and many such glasses soften or crystallise below 600 K.", "at_300_k_w_per_m_k": 0.131, "along_x_y_and_z_at_300_k_w_per_m_k": [0.115, 0.146, 0.132], "by_temperature_w_per_m_k": {"100 K": 0.12, "150 K": 0.127, "200 K": 0.129, "250 K": 0.13, "300 K": 0.131, "400 K": 0.132, "500 K": 0.132, "600 K": 0.132}}, "dielectric_response": {"method": "Perturbation theory in r²SCAN+rVV10 by our DFT code, on one shifted k-point, with the ions' part from the harmonic modes at Γ. One soft mode can dominate that part in a cell.", "known_error": "These weren't checked against measurements, and defect levels in a quenched cell's gap can inflate them. In 99 chalcogenide cells the electronic constant was a median 6% above that of a method in VASP, and the static one 9%. In this cell, the program warned that the k-points may be too few for this response.", "electronic_dielectric_constant": 14.1, "static_dielectric_constant": 19.5, "mean_born_charges_e": {"As": 0.09, "Ge": 1.91, "Te": -0.95}}, "run_times": ["r²SCAN+rVV10 relaxation, perturbation theory with a field and Allen–Feldman sums in our DFT code (100 atoms): 1,083 s on 16 vCPUs (AMD EPYC)."]}